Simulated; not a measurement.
{"formula": "LaPdSbO6", "space_group": "P-31c", "property": "band gap under pressure", "method": {"name": "r²SCAN, from cells of slightly less and more volume with the shape and atoms relaxed, at 0 K", "program": "dft", "known_error": "In our tests of r²SCAN on nine mostly stiff crystals without moments, the gap's dE/d ln V was on average 1.0 eV from the measured one and its dE/dP 7 meV per GPa, though a soft crystal's error per GPa can be many times that."}, "notes": ["The slopes leave out spin–orbit coupling, which can change them.", "The remaining notes are on the crystal's structure and ground state.", "In our tests on compounds of Rh, Ir, Pd, Pt or Au with oxygen or a halogen, the gap in r²SCAN was typically 30 to 50% narrower than HSE06's, which may itself be too wide."], "values": {"gap_slope_with_pressure_meV_per_GPa": 19.2, "gap_slope_with_log_volume_eV": -2.77, "least_direct_gap_slope_with_log_volume_eV": -2.84, "hydrostatic_bulk_modulus_GPa": 144}, "structure": {"cell": {"a": 5.232, "c": 10.473}, "sites": [["La", "2b", 0, 0, 0], ["Pd", "2c", "1/3", "2/3", 0.25], ["Sb", "2d", "2/3", "1/3", 0.25], ["O", "12i", 0.0012, 0.3673, 0.6446]], "relaxed_in": "r²SCAN", "starting_structure": "a guess, made by putting other elements into another crystal's structure, and relaxing or resizing it with learned potentials"}, "ground_state": {"method": "r²SCAN", "program": "dft", "energy_above_hull_meV_per_atom": 0, "band_gap_eV": 2.27, "band_gap_with_spin_orbit_eV": 2.26, "magnetic_order": "none"}, "notes_on_the_results": {"notes": ["With 2% less and more volume (steps of 0.02 in ln V), and the shape and atoms relaxed, the pressure changes by +3.00 and −2.75 GPa, which is a bulk modulus of 144 GPa. Each 1% of volume changes a by 0.23% and c by 0.54%.", "The r²SCAN gap changes by +56 meV when squeezed and by −55 meV when stretched, so dE/d ln V is −2.77 eV and dE/dP is 19.2 meV per GPa.", "The least direct gap changes by +57 meV when squeezed and by −56 meV when stretched, so its dE/d ln V is −2.84 eV and its dE/dP is 19.8 meV per GPa."]}, "run_times": {"this_property": ["r²SCAN relaxation in a fixed cell, 5 runs (18 atoms, 196 k-points): from 8 s (1 step) to 14 s (4 steps) on 16 vCPUs (AMD EPYC), summing to 54 s.", "r²SCAN single point with band energies, 3 runs (18 atoms, 48 k-points, bands at 35 k-points): 15 to 17 s each on 4 vCPUs (AMD EPYC), summing to 49 s.", "Together these used 18 vCPU-minutes."]}}